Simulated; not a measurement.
{"formula": "Cd3O2S", "space_group": "Cc", "property": "point defect", "of": {"defect": "N on S's site"}, "method": {"name": "HSE06 supercell at one k-point, with the atoms held where r²SCAN left them after a search in PBEsol, and corrected for its size", "program": "VASP 6.6.1, with our DFT code for the band gap and the permittivities, and pydefect 0.10.1 for the correction"}, "notes": ["Charges from +1 to −1 were calculated, in a supercell of 48 atoms whose images lie 9.9 Å apart. There, at one mean-value k-point, away from Γ, VASP relaxed nine defect structures with PBEsol, and then, with r²SCAN, the best at each charge that the defect held. A relaxation stops, often at its first step in the second functional, once it is predicted to gain under 4 meV more in the first or 8 meV in the second, and that gain is counted. One that runs out of steps may have up to 50 meV left. The size correction (after Kumagai and Oba) uses a static permittivity of 10.9 to 11.1 by axis, from our DFT code's perturbation theory with r²SCAN. That functional gives this crystal a direct gap of only 0.42 eV, so the permittivity is a rough one, from a coarse k-mesh that avoids the points of high symmetry.", "The remaining notes are on the crystal's structure and ground state.", "The gap of an oxide of Zn, Cd, In or tetravalent Sn in r²SCAN is often half the real one."], "caution": "Some of these results are doubtful; see the notes after them.", "structure": {"cell": {"a": 6.493, "b": 11.371, "c": 6.449, "beta": 108.76}, "sites": [["Cd", "4a", 0, 0.0804, 0], ["Cd", "4a", 0.0561, 0.2263, 0.5059], ["Cd", "4a", 0.0568, 0.3956, 0.0427], ["O", "4a", 0.4116, 0.2587, 0.6427], ["O", "4a", 0.4101, 0.4185, 0.1387], ["S", "4a", 0.4112, 0.0903, 0.1324]], "relaxed_in": "r²SCAN", "starting_structure": "a calculated one from the Alexandria database"}, "values": {"host_band_gap_eV": 1.14, "stable_charges": [0], "further_charges_may_be_stable": true, "transition_levels": []}, "ground_state": {"method": "r²SCAN", "program": "our DFT code", "energy_above_hull_meV_per_atom": 88, "magnetic_order": "none"}, "notes_on_the_results": {"notes": ["VASP then ran HSE06 on three of the defect's structures and on the perfect cell, with the atoms held. Those are the states that were stable in r²SCAN or might become so, and the hybrid hasn't tested any other charge. The valence-band top is the perfect cell's highest level, moved by r²SCAN's step from its k-point to the true top, and the gap of 1.1 eV is HSE06's by our DFT code.", "The defect is neutral at every Fermi level, with no level found in the gap. No positive state was found to be stable in the gap (though +1 misses by under 0.01 eV). No negative state was found to be stable in the gap (though the crossing (0/−1) lies only 0.02 eV inside the conduction band).", "Counting from the valence-band top, the study from r²SCAN's energies, in the same gap, has no level in the gap.", "At a charge of 0, with one unpaired electron and 73% of the atoms' spin on one N, it has 4 Cd at 2.23 to 2.28 Å, where S had 4 Cd at 2.51 to 2.55 Å.", "At a charge of +1, HSE06 leaves a force of 0.8 eV/Å, net of any in the perfect cell, on an atom of a localised state that misses being stable by 0.00 eV, so that state might gain up to some tenths of an eV by relaxing.", "At a charge of +1 at least one starting structure didn't settle, or rearranged the whole cell, and is left out.", "By a count of its electrons this N is a single acceptor, with a closed shell at a charge of −1. That misses being stable by no more than this method can err, so it may well be stable. In our runs such a defect very seldom keeps an odd electron at every Fermi level, so another stable charge and its level may well have been missed. Only the nearest neighbours are listed, so longer bonds may be left out."], "on_the_method": {"known_error": "Only two deep acceptors' levels were checked, which were 0.06 and 0.13 eV deeper than measured."}}, "run_times": {"this_property": ["Our DFT code, r²SCAN single point (12 atoms, 36 k-points): 7 s on 4 vCPUs (AMD EPYC 9R45).", "Our DFT code, HSE06 single point (12 atoms, 80 k-points): 84 s on 16 vCPUs (Intel Xeon).", "Our DFT code, r²SCAN single point with band energies (12 atoms, 100 k-points, bands at 4 k-points): 21 s on 4 vCPUs (Intel Xeon 6975P-C).", "Our DFT code, r²SCAN DFPT permittivity and Born charges with their ground state (12 atoms, 36 k-points): 15 min on 4 vCPUs (Intel Xeon Platinum 8488C).", "Our DFT code, r²SCAN DFPT Γ-point phonons with their ground state (12 atoms, 36 k-points): 75 min on 4 vCPUs (Intel Xeon 6975P-C).", "pydefect, finite-size charge corrections, 11 runs: 2 to 3 s each on 4 vCPUs (Intel Xeon), summing to 26 s.", "Its runs, timed or not, include those on the perfect crystal, and the semilocal search for the defect's structures."]}}